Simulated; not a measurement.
{"formula": "Y2Cu7Zn3", "space_group": "P2/m", "property": "optical response and colour of a metal", "method": {"name": "r²SCAN", "program": "dft", "known_error": "In our tests on 21 metals, its reflectance near 633 nm missed the measured one by 4 percentage points in the median, but by 19 to 28 in copper, TiN and AuAl₂, and in an earlier test by 38 in VN."}, "notes": ["The spectrum is that of independent particles, without local fields or spin–orbit coupling. The free electrons' damping isn't calculated, but taken as 0.1 eV. The transitions between bands are smeared by 0.1 eV, and their lifetimes, which would smooth peaks and dips, are left out.", "A reflectance is a flat surface's at normal incidence, and the colour is that of its mirror reflection in daylight. They and ε are means over polarisations. The film is free-standing and has that mean ε, and the sunlight is AM1.5G. The sphere is far smaller than the wavelength, and a value for a range is a mean over photon energy.", "r²SCAN puts the filled d bands of Cu too high, so any transitions from them begin too low, in a true metal by some tenths of an eV.", "The lowest plasmon is taken as the first energy at which ε₁ rises through zero with an ε₂ under 2, or under 5 if that zero is sharp. The strongest peak of energy loss can lie far higher. Over 8 eV ε₁ often grazes zero, so the plasmon can be many eV wide, and another zero could have counted. Its energy hasn't been tested against measurement."], "values": {"unscreened_plasma_energy_of_free_electrons_eV": 5.67, "least_unscreened_plasma_energy_over_polarisations_eV": 4.92, "polarisation_of_plasmon_and_onset": "in the direction in which the crystal conducts best", "lowest_plasmon_eV": 12.85, "interband_onset_eV": null, "reflectance_percent": {"450 nm": 45, "550 nm": 69, "633 nm": 78, "650 nm": 79}, "permittivity_at_633_nm": {"ε1": -14, "ε2": 8.1}, "interband_ε2": {"0.5 eV": 110, "0.75 eV": 49, "1 eV": 28, "1.25 eV": 21, "1.5 eV": 15, "2 eV": 7.1, "3 eV": 7.1, "5 eV": 7.3}, "plasmonic_quality_−ε1/ε2_at_633_nm": 1.7, "colour_CIELAB": {"L*": 86, "a*": 2, "b*": 21, "C*": 21}, "sunlight_absorbed_by_an_opaque_piece_percent": 26, "daylight_through_a_10_nm_film_percent": 47, "width_of_hyperbolic_range_eV": 0.0, "absorption_of_a_small_sphere_in_water_um2_per_um3": {"400 to 700 nm": 31, "700 to 1350 nm": 2.9}, "mean_interband_ε2_from_800_to_2500_nm": 38}, "structure": {"cell": {"a": 5.039, "b": 4.109, "c": 8.75, "beta": 90.27}, "sites": [["Y", "2m", 0.2494, 0, 0.248], ["Cu", "1b", 0, 0.5, 0], ["Cu", "1e", 0.5, 0.5, 0], ["Cu", "1f", 0, 0.5, 0.5], ["Cu", "2m", 0.2455, 0, 0.5813], ["Cu", "2m", 0.2513, 0, 0.9196], ["Zn", "1h", 0.5, 0.5, 0.5], ["Zn", "2n", 0.2445, 0.5, 0.7526]], "relaxed_in": "r²SCAN", "starting_structure": "a guess, made by putting other elements into another crystal's structure, and relaxing or resizing it with learned potentials"}, "ground_state": {"method": "r²SCAN", "program": "dft", "energy_above_hull_meV_per_atom": 1, "magnetic_order": "none"}, "notes_on_the_results": {"notes": ["The free electrons' plasma energy is 5.67 eV (6.5 along b, 5.5 at 16° from c and 4.9 at 16° from a). The plasmon is given for light polarised in the direction in which the crystal conducts best. That polarisation's ε₁ first rises through zero at 3.44 eV, but with an ε₂ of 5.2 that is too damped to count as a plasmon. The lowest zero that is sharp, or has little loss, is the plasmon at 12.85 eV.", "Up to 8 eV, the mean ε₂ of the transitions between bands has a local peak of 9.0 at 4.6 eV. For light polarised in the direction in which the crystal conducts best, the ε₂ of the transitions between bands is already over 1 at 0.3 eV, the lowest energy that is looked at, so no onset is given. A clear window, in which it stays under 1 just above the plasmon, is looked for only where the plasmon lies under 5 eV.", "At 633 nm, depending on the polarisation, the reflectance runs from 75 to 83%, a contrast of 9 points by the unrounded values.", "The absorption of a small sphere of it in water has no strong, clear peak between 0.5 and 5 eV, but rises to 72 μm² per μm³ by 5 eV. The sphere's plasmon needs ε₁ near −3.5 and a small ε₂.", "From 3.45 eV to 4.58 eV, ε₁ is negative for one polarisation and positive for another. But to count as hyperbolic it has to be larger in size than ε₂ in both, and no such range is 0.05 eV wide. Within that stretch it comes nearest at 4.28 eV, where ε is −1.5 + 8.7i at 31° from a and 1.6 + 7.5i along b."]}, "run_times": {"this_property": ["r²SCAN single point with independent-particle optics (12 atoms, 336 k-points, 168-point k-mesh for the optics, 164 bands, k·p interpolation between the k-points): 54 s on 16 vCPUs (AMD EPYC)."]}}